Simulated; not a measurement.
{"formula": "Rb2PbCl6", "space_group": "Fm-3m", "property": "band gap under pressure", "method": {"name": "r²SCAN+rVV10, from cells of slightly less and more volume with the shape and atoms relaxed, at 0 K", "program": "dft", "known_error": "In our tests of r²SCAN on nine mostly stiff crystals without moments, the gap's dE/d ln V was on average 1.0 eV from the measured one and its dE/dP 7 meV per GPa, though a soft crystal's error per GPa can be many times that."}, "notes": ["The slopes leave out spin–orbit coupling, which can change them.", "The remaining notes are on the crystal's structure and ground state.", "The gap of a halide in r²SCAN+rVV10 is typically 25 to 35% too narrow, by our tests."], "structure": {"cell": {"a": 10.131}, "sites": [["Rb", "8c", 0.25, 0.25, 0.25], ["Pb", "4a", 0, 0, 0], ["Cl", "24e", 0.2499, 0, 0]], "relaxed_in": "r²SCAN+rVV10", "starting_structure": "a measured one from the Crystallography Open Database"}, "values": {"gap_slope_with_pressure_meV_per_GPa": -105, "gap_slope_with_log_volume_eV": 1.88, "least_direct_gap_slope_with_log_volume_eV": 1.88, "hydrostatic_bulk_modulus_GPa": 18.0}, "ground_state": {"method": "r²SCAN+rVV10", "program": "dft", "energy_above_hull_meV_per_atom": 0, "band_gap_eV": 1.46, "band_gap_with_spin_orbit_eV": 1.46, "magnetic_order": "none"}, "notes_on_the_results": {"notes": ["With 2% less and more volume (steps of 0.02 in ln V), and the shape and atoms relaxed, the pressure changes by +0.38 and −0.34 GPa, which is a bulk modulus of 18.0 GPa.", "The r²SCAN+rVV10 gap changes by −38 meV when squeezed and by +37 meV when stretched, so dE/d ln V is 1.88 eV and dE/dP is −104.7 meV per GPa.", "The gap stays direct, so the least direct gap has nearly the same slope."]}, "run_times": {"this_property": ["r²SCAN+rVV10 relaxation in a fixed cell, 3 runs (9 atoms, 6×6×6 k-mesh): from 5 s (1 step) to 11 s (3 steps) on 16 vCPUs (AMD EPYC), summing to 23 s.", "r²SCAN+rVV10 single point with band energies, 3 runs (9 atoms, 4×4×4 k-mesh, bands at 8 k-points): 7 s each on 4 vCPUs (AMD EPYC), summing to 21 s.", "Together these used 7.5 vCPU-minutes."]}}